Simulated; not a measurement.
{"guest": "Br", "face": "RuAl(110)", "about": "Br in place of Ru, from the face inwards. That bears on whether it gathers at the face of a growing film of RuAl, or is buried in it. The face was cut from the crystal with a = 2.99 Å, with Al and Ru outermost. In r²SCAN+rVV10 a thinner clean slab has a lower magnetic state, which isn't used.", "method": "Plane-wave PAW DFT in VASP 6.6.1, with its usual datasets at 450 eV. rev-vdW-DF2 made the structures, from the proposals of the learned potential PET-MAD. RPBE, BEEF-vdW and r²SCAN+rVV10 are single points on those, with all lengths scaled to each one's own lattice. The face is an ideal one, in a small cell with no other defect, and energies are electronic unless they say otherwise. The slab is Al36Ru36, 10.6 Å thick with its lowest 24 atoms held, in a cell of 0.76 nm² by 24.1 Å. Its k-mesh is 3×3 for structures and 4×4 shifted for energies, which are extrapolated from a Gaussian smearing of 0.2 eV, and have a dipole correction. The slab's runs have no spin, and each state was tested for a magnet from one start in rev-vdW-DF2. Against rev-vdW-DF2's, lengths are +1.0% in RPBE, +0.6% in BEEF-vdW, -0.4% in r²SCAN+rVV10. The guest is counted from HBr less ½ H2, in the gas, and the atom that it replaces from solid Ru, which needn't be in equilibrium with this compound.", "search": "One Ru atom was replaced in each of 3 of its planes. At each site, PET-MAD relaxed 32 starts up to 1.5 Å off the site, and DFT the lowest one or two that stayed within 2.4 Å of it and left the other atoms on theirs. Any structure in which whole planes of the film had slid was set aside, even if lower, since these values are for the unfaulted film. The guest may be lower between the atoms, on top of the face, or where a neighbour has filled the site, none of which is sought here, and nor is any barrier.", "known_errors": ["Our check against measurements, mostly quoted ones, had only lone atoms in pure metals, with no halogen and only two on a lattice site. It added the interstitials' zero-point energies. For the deepest H's energy against the enthalpy of solution in the bulk, in 14 cases (H), rev-vdW-DF2 was off by a mean 0.11 eV (24% of their mean size), and by 21% in the changes between them, which met our mark. The first figure is 42% in RPBE, 52% in BEEF-vdW and 23% in r²SCAN+rVV10. For the face's state against the deepest, beside the enthalpy of segregation, in 15 cases (C, S, Si and H), rev-vdW-DF2 was off by a mean 0.29 eV (23% of their mean size), and by 56% in the changes between them, which missed our mark. The first figure is 25% in RPBE, 25% in BEEF-vdW and 30% in r²SCAN+rVV10. Those on a lattice site were off by 0.70 eV (50%) and 0.75 eV (79%), against measurements that we had marked beforehand as weak.", "In random samples, the differences between a case's states and tops moved by a mean 0.01 eV (1% of their mean size) and at most 0.10 eV, in 174 cases, with two more k-points each way in rev-vdW-DF2. Lone atoms' formation energies then moved by a mean 0.01 eV (1% of their mean size) and at most 0.14 eV, in 171 cases. The Bader charges' grid wasn't tested.", "Our DFT code, a second code with its own datasets, differed on the energies between states and tops by a mean 0.02 eV (1% of their mean size) and at most 0.14 eV, in 122 cases, and in r²SCAN+rVV10 by a mean 0.02 eV (1% of their mean size) and at most 0.15 eV, in 122 cases. It didn't repeat the formation energies.", "On lattice sites, a larger slab moved those differences in rev-vdW-DF2 by a mean 0.11 eV (13% of their mean size) and at most 0.53 eV, in 18 cases, and the formation energies by a mean 0.09 eV (5% of their mean size) and at most 0.59 eV, in 20 cases.", "Between the atoms, a larger slab moved those differences in rev-vdW-DF2 by a mean 0.08 eV (4% of their mean size) and at most 0.37 eV, in 9 cases, and the formation energies by a mean 0.05 eV (4% of their mean size) and at most 0.20 eV, in 9 cases.", "With three times the starts, on the same potential, 1 of 119 states and 1 of 15 tops were new or over 0.05 eV lower."], "sites": [{"site_under_the_outermost_atoms_Å": 0.0, "outcome": "No minimum was found with the guest on that site. DFT's starts ended 2 with the guest over 2.4 Å from the site."}, {"site_under_the_outermost_atoms_Å": 2.1, "the_guest_lies": "in the site", "formation_energy_eV": {"rev-vdW-DF2": 2.84, "RPBE": 3.7, "BEEF-vdW": 3.46, "r²SCAN+rVV10": 3.53, "range": "0.86 eV, 25% of their mean size", "signs": "agree"}, "energy_over_that_at_4.2_Å_eV": {"rev-vdW-DF2": -0.52, "RPBE": -0.34, "BEEF-vdW": -0.33, "r²SCAN+rVV10": -0.3, "range": "0.22 eV, 59% of their mean size", "signs": "agree"}, "in_rev-vdW-DF2": {"move_off_the_site_Å": 0.55, "height_over_the_clean_face's_outermost_atoms_Å": -1.68, "nearest_neighbours_Å": {"Ru": [2.58, 2.6, 2.6], "Al": [2.64, 2.67, 2.72, 2.87, 2.89, 2.91, 2.94]}, "bader_charge_e": -0.65, "largest_move_of_a_film_atom_Å": 0.69, "it_and_its_neighbours_Å": "Br 0.00 0.00 -1.68; Ru -1.97 -0.34 -0.06; Ru 1.80 0.93 -0.06; Ru 0.87 -2.42 -2.05; Al -1.69 -1.98 -2.10; Al 2.60 -0.44 -2.13; Al 0.44 -1.35 0.64; Al 1.37 2.49 -2.11; Al -0.65 1.94 0.36; Al 0.42 -1.15 -4.32; Al -2.69 1.10 -2.12"}}, {"site_under_the_outermost_atoms_Å": 4.2, "the_guest_lies": "in the site", "formation_energy_eV": {"rev-vdW-DF2": 3.36, "RPBE": 4.04, "BEEF-vdW": 3.79, "r²SCAN+rVV10": 3.83, "range": "0.68 eV, 18% of their mean size", "signs": "agree"}, "in_rev-vdW-DF2": {"move_off_the_site_Å": 0.47, "height_over_the_clean_face's_outermost_atoms_Å": -3.81, "nearest_neighbours_Å": {"Al": [2.55, 2.68, 2.71, 2.72, 2.84, 2.9, 2.92], "Ru": [2.66, 2.67, 2.72]}, "bader_charge_e": -0.75, "largest_move_of_a_film_atom_Å": 0.43, "it_and_its_neighbours_Å": "Br 0.00 0.00 -3.81; Al -0.50 1.42 -1.76; Ru 1.98 0.48 -2.10; Ru -1.85 -0.86 -2.10; Al 1.65 2.08 -4.21; Al 0.63 -1.79 -1.89; Al -2.63 0.55 -4.22; Ru -0.91 2.54 -4.14; Al -1.43 -2.43 -4.20; Al 2.70 -0.99 -4.21; Al -0.44 1.24 -6.42"}}], "run_times": ["rev-vdW-DF2 single points on a crystal at several volumes in VASP, 2 runs (2 atoms): 370 to 379 s each on 16 vCPUs (AMD EPYC).", "RPBE single points on a crystal at several volumes in VASP, 2 runs (2 atoms): 29 to 45 s each on 16 vCPUs (AMD EPYC).", "BEEF-vdW single points on a crystal at several volumes in VASP, 2 runs (2 atoms): 378 to 384 s each on 16 vCPUs (AMD EPYC).", "r²SCAN+rVV10 single points on a crystal at several volumes in VASP, 2 runs (2 atoms): 96 to 132 s each on 16 vCPUs (AMD EPYC).", "a search with the learned potential PET-MAD, 4 runs (72 atoms): 50 to 81 s each on 16 vCPUs (AMD EPYC).", "rev-vdW-DF2 relaxation of a slab in VASP, with the learned potential PET-MAD choosing the steps, 7 runs (72 atoms): 670 to 3,935 s each on 16 vCPUs (AMD EPYC, Intel Xeon).", "rev-vdW-DF2 single point on a slab in VASP, with Bader's charges by critic2, 3 runs (72 atoms): 473 to 954 s each on 16 vCPUs (AMD EPYC, Intel Xeon).", "RPBE, BEEF-vdW and r²SCAN+rVV10 single points on a slab in VASP, 3 runs (72 atoms): 2,369 to 2,870 s each on 16 vCPUs (AMD EPYC, Intel Xeon).", "rev-vdW-DF2 test for spin in VASP, 3 runs (72 atoms): 2,203 to 6,434 s each on 16 vCPUs (AMD EPYC, Intel Xeon).", "rev-vdW-DF2 relaxation of a molecule, and its single points in four functionals, in VASP, 2 runs (2 atoms): 132 to 145 s each on 16 vCPUs (AMD EPYC)."]}